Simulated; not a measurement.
{"property": "core-level binding energies and their shifts (XPS)", "surface": "α-cristobalite SiO₂(101) with 2.4 OSiMe₃ and 2.4 OH per nm²", "species": "EtCOOH (propionic acid), after a reaction on the surface. It has become C4H9O2 (with CH3 from the slab, bonded to the surface's Si). Within the slab 1 Si–C bond opened.", "structure_from": "r²SCAN+rVV10 in our DFT code relaxed it, after a search with a learned potential. That search was for the whole adsorbate and met this product on the way, so other products may lie lower, and the barrier to it wasn't calculated. In that functional it lies at -1.17 eV from the clean slab and the free adsorbate.", "series": ["Core levels of the products of the adsorption of the carboxylic acids, RCOOH, on α-cristobalite SiO₂(101) with 2.4 OSiMe₃ and 2.4 OH per nm², changing the group R", "Core levels of the products of the adsorption of ethyl compounds, EtX, on α-cristobalite SiO₂(101) with 2.4 OSiMe₃ and 2.4 OH per nm², changing the head group X", "Core levels of the products of the adsorption of EtCOOH on the metals, nitrides and oxides that meet in selective deposition, changing the surface"], "slab": "The slab was cut from the bulk crystal, with two sheets of tetrahedra. Its lowest layers are held at the bulk's places, and their cut bonds are capped with H. Its top was annealed with the learned potential PET-MAD-S 1.6, and r²SCAN+rVV10 then chose among several forms. SiMe₃ took the place of H in half of the silanols. Here its cell has 66 O, 36 Si, 54 H and 15 C in all, on 1.63 nm², which makes 0.61 of the added species per nm². The groups are crowded, and this is one of several ways to place them.", "definition": "A binding energy is the energy that takes one electron out of that atom's core shell, with the other electrons relaxed and the nuclei held, as in the main line of an X-ray photoelectron spectrum (XPS). It counts from the clean face's vacuum level, with the substrate's own lines held where they are on the clean face, as spectra are aligned in practice. A measured spectrum counts from the sample's Fermi level, and so lies several eV lower, so it's the distances between the lines here, the substrate's included, that compare with one. A shift is this line less the other, so that a positive one is a higher binding energy. Its initial-state part is the change in the depth of the shell's Kohn–Sham level without a hole, and its final-state part is the rest, which is negative where the hole is better screened. Satellites, multiplets and vibrations are left out.", "method": "Plane-wave PAW DFT in VASP 6.6.1, in r²SCAN, HSE06 and PBEsol, all on that one structure, with a cutoff of 450 eV, real-space projectors, Gaussian smearing of 0.05 eV, the Γ point, and the Coulomb kernel cut off across the vacuum. The PAW files are O, Si_GW, H and C. Each energy is the difference of two self-consistent total energies, with and without the hole (ΔSCF). The hole is spherical and has no spin, and the rest of the core is frozen. The runs have no spin. The electron leaves the slab. Our own classical correction turns the thin slab, with a hole in every cell, into a thick solid with one hole. It treats the hole as a charge in a layered dielectric (after Komsa and Pasquarello, Phys. Rev. Lett. 110, 095505, 2013), whose permittivity is the slab's own answer to a field in r²SCAN. With a hole the bands' fillings are held, with few or no empty bands, so VASP's warnings of too few bands and of their order are expected. The energy is minimised until a step gains under 3 meV, or for at most 16 steps (twice, if those still gain over 30), in PBEsol from the ground state's orbitals, and then in each other functional from the last one's. That aims at the state which grows out of the ground state, though where the hole pulls an empty level down, electrons can drift into it. Charges are Bader's, from critic2, and count the hole's own. They're only a rough guide to a shift, since a hole makes its atom's basin swell, and the border between two atoms of one element moves easily. So a species' gain of Bader electrons overstates what the hole draws from the slab, most of all where its atom is bonded to the surface. A bond here is a distance within about 0.4 Å of the sum of two covalent radii.", "scale": "The calculation gives only differences, so each functional is made to match one measured line of each element, which no shift depends on: O 1s at 539.9 eV in H2O gas (as given by Ozaki et al., 2016); C 1s at 290.84 eV in CH4 gas (as given by Wang and Chong, 2025); Si 2p3/2 at 107.1 eV in SiH4 gas (our estimate from the 107.3 eV that Ozaki et al., 2016 give for Si 2p, which we take for the doublet's centre).", "known_errors": "Our lab check was on OH, water and small molecules on oxides, half of them on TiO₂. r²SCAN missed 14 measured shifts between two lines of one element in one sample by 0.30 eV on average, or 11% of their mean size (HSE06 by 0.31 eV and PBEsol by 0.29 eV), and by 1.1 at most, and had the right sign in 14 of the 14 of 0.2 eV or more. It missed 4 distances between lines of unlike elements by 0.34 eV on average, or 0.16% (HSE06 by 0.26 eV and PBEsol by 0.53 eV), and by 0.5 at most. That met our own marks. It had no case like this one, with such a species on this sort of substrate, so these values' errors may be larger. On the molecules by which we chose the PAW files, r²SCAN's shifts differed on average from those of all-electron PySCF, whose whole core relaxes, by 0.03 eV for O (2%; 8 molecules; 0.05 eV in the final-state part alone), 0.05 eV for C (1%; 10 molecules; 0.03 eV in the final-state part alone) and 0.18 eV for Si (7%; 6 molecules; 0.11 eV in the final-state part alone). In tests on a few insulators and semiconductors, a line moved by 0.03 eV on average and 0.16 at most with the holes twice as far apart, at the same coverage (21 holes, in PBEsol); by 0.03 eV on average and 0.10 at most with a thicker slab (9 holes, in PBEsol); by 0.01 eV on average and 0.08 at most with a finer k-mesh (15 holes, in PBEsol); by 0.03 eV on average and 0.13 at most with a cutoff of 600 eV and exact projectors (9 holes, in r²SCAN). Between our thin slabs of one compound, the distance of the substrate's own lines from each other varies by up to about 0.4 eV (0.7 in SrTiO₃). No shift of a surface species from a free molecule was checked against measurements, and such a one also has the error of the face's vacuum level. The lines are for this coverage, and include the field of the species in the other cells. In three PBEsol tests outside metals, a quarter of the coverage moved a line by 0.14 to 0.37 eV, or 14 to 27% of the species' change to the vacuum level. A line also depends on its structure: bonds 0.02 Å shorter moved one molecule's Hf 4f by 0.22 eV.", "substrate": {"about": "Its own lines are of a hole on one atom near the clean slab's middle, which is only 7 Å under its outermost atoms, moved by their initial-state shifts to the mean of that element's atoms there.", "binding_energy_eV": {"Si 2p3/2": {"r²SCAN": 107.84, "HSE06": 107.87, "PBEsol": 107.58}, "O 1s": {"r²SCAN": 537.27, "HSE06": 537.23, "PBEsol": 537.22}}, "electronic_permittivity_in_the_slab's_middle_in_r²SCAN": 2.2, "change_of_the_vacuum_level_from_the_clean_face's_in_r²SCAN_eV": 0.18}, "lines": [{"line": "O 1s", "atom": "O1", "which_is": "O in C3H6O2, bonded to C, and to Si of the surface", "atoms_like_it_with_itself": 1, "bond_lengths_ang": {"C": [1.42], "surface Si": [1.64]}, "height_over_the_clean_face's_outermost_heavy_atom_ang": -1.2, "binding_energy_eV": {"r²SCAN": 536.37, "HSE06": 536.34, "PBEsol": 536.42}, "shifts": [{"from": "the substrate's own line", "eV": {"r²SCAN": -0.89, "HSE06": -0.89, "PBEsol": -0.81}, "initial-state_part_in_r²SCAN_eV": -0.74, "final-state_part_in_r²SCAN_eV": -0.15}, {"from": "free EtCOOH's O bonded to C", "eV": {"HSE06": -1.72, "PBEsol": -1.71}, "initial-state_part_in_r²SCAN_eV": -0.45, "final-state_part_in_r²SCAN_eV": -1.23}], "in_r²SCAN": {"bader_charge_without_and_with_the_hole_e": [-1.41, -0.8], "species'_gain_of_bader_electrons_with_the_hole": 0.34, "correction_for_the_hole's_images_already_included_eV": 2.21}}, {"line": "C 1s", "atom": "C2", "which_is": "C in C3H6O2, bonded to 2 O and C, and to C of the surface", "atoms_like_it_with_itself": 1, "bond_lengths_ang": {"O": [1.42, 1.42], "C": [1.53], "surface C": [1.52]}, "height_over_the_clean_face's_outermost_heavy_atom_ang": -0.3, "binding_energy_eV": {"r²SCAN": 292.6, "HSE06": 292.7, "PBEsol": 292.58}, "shifts": [{"from": "free EtCOOH's C bonded to 2 O and C", "eV": {"r²SCAN": -2.37, "HSE06": -2.49, "PBEsol": -2.3}, "initial-state_part_in_r²SCAN_eV": -0.87, "final-state_part_in_r²SCAN_eV": -1.5}], "in_r²SCAN": {"bader_charge_without_and_with_the_hole_e": [1.03, -0.05], "species'_gain_of_bader_electrons_with_the_hole": 0.63, "correction_for_the_hole's_images_already_included_eV": 2.25}}, {"line": "O 1s", "atom": "O3", "which_is": "O in C3H6O2, bonded to H and C", "atoms_like_it_with_itself": 1, "bond_lengths_ang": {"H": [0.96], "C": [1.42]}, "height_over_the_clean_face's_outermost_heavy_atom_ang": 0.9, "binding_energy_eV": {"r²SCAN": 537.63, "HSE06": 537.62, "PBEsol": 537.62}, "shifts": [{"from": "the substrate's own line", "eV": {"r²SCAN": 0.36, "HSE06": 0.39, "PBEsol": 0.39}, "initial-state_part_in_r²SCAN_eV": -0.08, "final-state_part_in_r²SCAN_eV": 0.44}, {"from": "free EtCOOH's O bonded to H and C", "eV": {"r²SCAN": -2.37, "HSE06": -2.4, "PBEsol": -2.39}, "initial-state_part_in_r²SCAN_eV": -1.38, "final-state_part_in_r²SCAN_eV": -0.99}], "in_r²SCAN": {"bader_charge_without_and_with_the_hole_e": [-1.18, -0.71], "species'_gain_of_bader_electrons_with_the_hole": 0.26, "correction_for_the_hole's_images_already_included_eV": 2.3}}, {"line": "C 1s", "atom": "C4", "which_is": "C in C3H6O2, bonded to 3 H and C", "atoms_like_it_with_itself": 1, "bond_lengths_ang": {"H": [1.09, 1.09, 1.09], "C": [1.52]}, "height_over_the_clean_face's_outermost_heavy_atom_ang": -1.1, "binding_energy_eV": {"r²SCAN": 289.16, "HSE06": 289.15, "PBEsol": 289.11}, "shifts": [{"from": "free EtCOOH's C bonded to 3 H and C", "eV": {"r²SCAN": -1.78, "HSE06": -1.81, "PBEsol": -1.83}, "initial-state_part_in_r²SCAN_eV": -0.7, "final-state_part_in_r²SCAN_eV": -1.08}], "in_r²SCAN": {"bader_charge_without_and_with_the_hole_e": [0.01, -1.12], "species'_gain_of_bader_electrons_with_the_hole": 0.12, "correction_for_the_hole's_images_already_included_eV": 2.21}}, {"line": "C 1s", "atom": "C5", "which_is": "C in C3H6O2, bonded to 2 H and 2 C", "atoms_like_it_with_itself": 1, "bond_lengths_ang": {"H": [1.09, 1.09], "C": [1.52, 1.53]}, "height_over_the_clean_face's_outermost_heavy_atom_ang": 0.1, "binding_energy_eV": {"r²SCAN": 289.43, "HSE06": 289.44, "PBEsol": 289.43}, "shifts": [{"from": "free EtCOOH's C bonded to 2 H and 2 C", "eV": {"r²SCAN": -2.0, "HSE06": -2.03, "PBEsol": -2.02}, "initial-state_part_in_r²SCAN_eV": -1.02, "final-state_part_in_r²SCAN_eV": -0.98}], "in_r²SCAN": {"bader_charge_without_and_with_the_hole_e": [0.04, -1.08], "species'_gain_of_bader_electrons_with_the_hole": 0.22, "correction_for_the_hole's_images_already_included_eV": 2.27}}, {"line": "Si 2p3/2", "atom": "Si6", "which_is": "surface Si bonded to O and 2 C, and to O of the species", "atoms_like_it_with_itself": 1, "bond_lengths_ang": {"O": [1.66], "C": [1.85, 1.86], "species O": [1.64]}, "height_over_the_clean_face's_outermost_heavy_atom_ang": -1.4, "binding_energy_eV": {"r²SCAN": 106.15, "HSE06": 106.17, "PBEsol": 106.04}, "shifts": [{"from": "the substrate's own line", "eV": {"r²SCAN": -1.69, "HSE06": -1.69, "PBEsol": -1.54}, "initial-state_part_in_r²SCAN_eV": -1.47, "final-state_part_in_r²SCAN_eV": -0.22}], "in_r²SCAN": {"bader_charge_without_and_with_the_hole_e": [3.0, 2.59], "correction_for_the_hole's_images_already_included_eV": 2.18}}, {"line": "C 1s", "atom": "C7", "which_is": "surface C bonded to 3 H, and to C of the species", "atoms_like_it_with_itself": 1, "bond_lengths_ang": {"H": [1.09, 1.09, 1.09], "species C": [1.52]}, "height_over_the_clean_face's_outermost_heavy_atom_ang": -1.1, "binding_energy_eV": {"r²SCAN": 289.34, "HSE06": 289.35, "PBEsol": 289.3}, "in_r²SCAN": {"bader_charge_without_and_with_the_hole_e": [-0.05, -1.11], "correction_for_the_hole's_images_already_included_eV": 2.21}}], "agreement_of_the_functionals": {"shifts_whose_sign_they_agree_on": 8, "shifts_whose_sign_they_disagree_on": 0, "their_mean_span": "0.08 eV, or 5% of the shifts' mean size"}, "clean_face's_top_atoms'_binding_energies_in_r²SCAN_eV": ["C bonded to 3 H and Si, 0.0 Å deep: 289.00", "Si bonded to O and 3 C, 1.4 Å deep: 105.70", "O bonded to H and Si, 3.3 Å deep: 537.76", "Si bonded to 4 O, 4.9 Å deep: 107.86", "O bonded to 2 Si, 2.7 Å deep: 536.72", "C bonded to 3 H and Si, 0.8 Å deep: 288.84", "C bonded to 3 H and Si, 1.9 Å deep: 288.60", "Si bonded to 4 O, 4.3 Å deep: 107.73"], "structure": {"about": "In Å, with z along the outward normal. The atoms with lines are numbered, and the rest of the species and the slab's nearest atoms follow.", "cell_ang": [[12.857, 0.0, 0.0], [-2.052, 12.692, 0.0], [0.0, 0.0, 23.0]], "atoms": ["O1 0.00 0.00 0.00", "C2 0.84 0.79 0.82", "O3 0.18 1.12 2.03", "C4 2.79 -0.65 0.01", "C5 2.03 -0.08 1.21", "Si6 -1.62 0.07 -0.23", "C7 1.24 2.05 0.07", "H 3.62 -1.28 0.34", "H 2.13 -1.26 -0.61", "H 3.21 0.14 -0.61", "H 1.64 -0.88 1.84", "H 2.69 0.52 1.83", "H -0.20 2.00 1.93", "H 0.39 2.71 -0.07", "H 2.02 2.59 0.61", "H 1.62 1.79 -0.92", "O -1.88 -0.82 -1.60", "C -2.57 -0.73 1.13", "C -2.16 1.82 -0.59", "H 2.71 -3.15 1.20", "O 3.59 1.80 -2.28", "H -2.14 -1.70 1.37", "H -3.19 1.82 -0.97", "H -2.56 -0.13 2.04", "H -3.61 -0.89 0.84", "H -1.53 2.27 -1.36", "H -2.13 2.46 0.29", "H 4.65 2.08 0.08", "H -0.05 -2.43 0.77", "H -0.56 -2.71 -0.88", "Si -1.64 -0.43 -3.14", "H 5.22 -3.81 0.18", "H 3.28 2.71 -2.21", "O 1.83 -4.18 -1.61", "O 3.39 -2.72 -3.16", "C -0.32 -3.21 0.06", "O 4.38 -0.30 -3.60"]}, "run_times": ["the ground state of a slab in VASP, in PBEsol and then r²SCAN and then HSE06, with its answer to a field (171 atoms): 1,441 s on 16 vCPUs (AMD EPYC).", "a core hole of a slab in VASP, in PBEsol and then r²SCAN and then HSE06, 7 runs (171 atoms): 870 to 1,405 s each on 16 vCPUs (AMD EPYC, Intel Xeon)."]}